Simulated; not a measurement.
{"formula": "Sr2Pt4Si3Sb", "space_group": "P-4m2", "property": "optical response and colour of a metal", "method": {"name": "r²SCAN", "program": "dft", "known_error": "In our tests on 21 metals, its reflectance near 633 nm missed the measured one by 4 percentage points in the median, but by 19 to 28 in copper, TiN and AuAl₂, and in an earlier test by 38 in VN."}, "notes": ["The spectrum is that of independent particles, without local fields or spin–orbit coupling. The free electrons' damping isn't calculated, but taken as 0.1 eV. The transitions between bands are smeared by 0.1 eV, and their lifetimes, which would smooth peaks and dips, are left out.", "A reflectance is a flat surface's at normal incidence, and the colour is that of its mirror reflection in daylight. They and ε are means over polarisations. The film is free-standing and has that mean ε, and the sunlight is AM1.5G. The sphere is far smaller than the wavelength, and a value for a range is a mean over photon energy.", "The lowest plasmon is taken as the first energy at which ε₁ rises through zero with an ε₂ under 2, or under 5 if that zero is sharp. The strongest peak of energy loss can lie far higher. Over 8 eV ε₁ often grazes zero, so the plasmon can be many eV wide, and another zero could have counted. Its energy hasn't been tested against measurement."], "values": {"unscreened_plasma_energy_of_free_electrons_eV": 4.67, "least_unscreened_plasma_energy_over_polarisations_eV": 2.32, "polarisation_of_plasmon_and_onset": "across c", "lowest_plasmon_eV": 15.5, "interband_onset_eV": null, "reflectance_percent": {"450 nm": 54, "550 nm": 56, "633 nm": 63, "650 nm": 64}, "permittivity_at_633_nm": {"ε1": -8.8, "ε2": 15}, "interband_ε2": {"0.5 eV": 40, "0.75 eV": 34, "1 eV": 32, "1.25 eV": 31, "1.5 eV": 22, "2 eV": 14, "3 eV": 5.6, "5 eV": 6.5}, "plasmonic_quality_−ε1/ε2_at_633_nm": 0.59, "colour_CIELAB": {"L*": 80, "a*": 1, "b*": 4, "C*": 4}, "sunlight_absorbed_by_an_opaque_piece_percent": 37, "daylight_through_a_10_nm_film_percent": 32, "width_of_hyperbolic_range_eV": 0.0, "absorption_of_a_small_sphere_in_water_um2_per_um3": {"400 to 700 nm": 28, "700 to 1350 nm": 5.0}, "mean_interband_ε2_from_800_to_2500_nm": 31}, "structure": {"cell": {"a": 4.418, "c": 10.017}, "sites": [["Sr", "2g", 0, 0.5, 0.2456], ["Pt", "1a", 0, 0, 0], ["Pt", "1b", 0.5, 0.5, 0], ["Pt", "2g", 0, 0.5, 0.6406], ["Si", "1c", 0.5, 0.5, 0.5], ["Si", "2g", 0, 0.5, 0.8836], ["Sb", "1d", 0, 0, 0.5]], "relaxed_in": "r²SCAN", "starting_structure": "a calculated one from the Alexandria database"}, "ground_state": {"method": "r²SCAN", "program": "dft", "energy_above_hull_meV_per_atom": 79, "magnetic_order": "none"}, "notes_on_the_results": {"notes": ["The free electrons' plasma energy is 4.67 eV (5.5 across c and 2.3 along c). The plasmon is given for light polarised across c, where the crystal conducts best. That polarisation's ε₁ first rises through zero at 3.77 eV, but with an ε₂ of 5.9 that is too damped to count as a plasmon. The lowest zero that is sharp, or has little loss, is the plasmon at 15.50 eV.", "Up to 8 eV, the mean ε₂ of the transitions between bands has a local peak of 8.2 at 6.4 eV. For light polarised across c, the ε₂ of the transitions between bands is already over 1 at 0.3 eV, the lowest energy that is looked at, so no onset is given. A clear window, in which it stays under 1 just above the plasmon, is looked for only where the plasmon lies under 5 eV.", "At 633 nm, depending on the polarisation, it reflects 60% across c and 68% along c, a contrast of 8 points.", "Between 0.5 and 5 eV, a small sphere of it in water absorbs with its most prominent peak at 3.00 eV, where its cross-section for each volume is 53 μm² per μm³ and ε is −1.8 + 4.5i for the polarisation that absorbs most. The sphere's plasmon needs ε₁ near −3.5 and a small ε₂.", "From 0.3 eV, the lowest energy that is looked at, to 1.27 eV, ε₁ is negative for one polarisation and positive for another, and that is the widest of several such stretches. But to count as hyperbolic it has to be larger in size than ε₂ in both, and no such range is 0.05 eV wide. Within that stretch it comes nearest at 0.68 eV, where ε is −53 + 43i across c and 23 + 38i along c."]}, "run_times": {"this_property": ["r²SCAN single point with independent-particle optics (10 atoms, 294 k-points, 147-point k-mesh for the optics, 150 bands, k·p interpolation between the k-points): 1.8 min on 4 vCPUs (AMD EPYC)."]}}